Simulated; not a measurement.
{"formula": "NiRh2Ir", "space_group": "Pmmm", "property": "altermagnetism and spin splitting", "method": {"name": "r²SCAN", "program": "dft", "known_error": "Its classing of a given order agreed with a second analysis for all 137 antiferromagnets in our tests, so it is as sure as the calculated order and structure."}, "notes": ["The values leave out spin–orbit coupling.", "The remaining notes are on the crystal's structure and ground state.", "r²SCAN can give a metal moments that are too large, or that the real one lacks, and can choose the wrong order."], "structure": {"cell": {"a": 2.679, "b": 3.741, "c": 5.257}, "sites": [["Ni", "1a", 0, 0, 0], ["Rh", "2t", 0.5, 0.5, 0.2457], ["Ir", "1c", 0, 0, 0.5]], "relaxed_in": "r²SCAN", "starting_structure": "a calculated one from the Alexandria database"}, "values": {"is_altermagnet": false, "largest_spin_moment_within_a_sphere_μB": 0.73}, "ground_state": {"method": "r²SCAN", "program": "dft", "energy_above_hull_meV_per_atom": 28, "magnetic_order": "antiferromagnetic"}, "notes_on_the_results": {"notes": ["In the calculated order, spins are parallel out to 4.60 Å, and opposed in all of the Ni–Ni pairs at 5.26 Å and in none at 5.36 Å. The real crystal's pattern can be another.", "It isn't an altermagnet, since a translation takes one spin's atoms to the other's, which makes the two spins' bands the same at every k-point. None of the orders that were searched is one."]}}